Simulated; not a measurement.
{"formula": "Ho2Al3Si2", "space_group": "C2/m", "property": "relaxed structure and formation energy", "method": {"name": "r²SCAN", "program": "our DFT code", "known_error": "On compounds of trivalent lanthanides with 4f in the core in our tests, it missed measured volumes by 1.5% and five formation enthalpies by 0.1 eV per atom on average. Its competing phases and elements may have used one too. Put on one zero, their energies agreed within 0.13 meV per atom in nine of ten, but about one magnetic run in fifty ended in another state."}, "notes": ["A learned potential took the relaxation's first steps, and DFT finished it. No distortion of lower symmetry was looked for, except any that an order of spins or orbitals brings, so the crystal may be unstable against one.", "The hull is built from a list of measured and predicted phases of these elements, in the same method. Most of those were relaxed by a learned potential and then loosely by DFT, which in a few left the potential's cell as it was.", "The states at the Fermi level are averaged over about 0.1 eV.", "A label such as Al1 counts that element's sites, in the structure's order.", "The formation energy is relative to hcp Ho (taken without spin, though weak 5d moments would lower it by about 20 meV per atom), fcc Al and diamond Si.", "Our list of phases has no other structure of this formula, so none was compared.", "Ho is calculated as trivalent, with its 4f electrons held in the core, so their moment and levels are left out. Its PAW file is pslibrary's, regenerated with an added f projector that was set by agreement with VASP.", "Holding 4f in the core leaves false steps in formation energy from one lanthanide to the next. The energy above the hull mostly cancels these steps. A frozen 4f shell overstates the lanthanides' contraction. In our r²SCAN tests against measured cells, insulators' volumes were typically 2% too large with Pr or Nd and 1 to 2% too small with Dy to Tm, against 0.5% too large with Y, La or Lu."], "values": {"formation_energy_eV_per_atom": -0.586, "energy_above_hull_meV_per_atom": 0, "band_gap_eV": 0.0, "states_at_fermi_level_per_eV_per_atom": 0.27, "unenhanced_sommerfeld_coefficient_mJ_per_K2_per_mol_of_atoms": 0.63, "density_g_per_cm3": 5.93, "volume_Å3_per_atom": 18.67, "magnetic_order_without_4f_moments": "none", "dimensions_of_bonding": 3, "is_polar": false, "nearest_neighbours_Å": {"Si–Si": 2.37, "Al–Si": 2.6, "Ho–Si": 2.86}, "neighbours": {"Ho": "5 Si (1 at 2.86, 2 at 2.95 and 2 at 2.98 Å), 7 Al at 3.00 to 3.52 Å and 3 Ho (1 at 3.66 and 2 at 3.75 Å)", "Al1": "2 Si at 2.70 Å (180° apart), 4 Ho at 3.00 Å and 6 Al (4 at 3.04 and 2 at 3.05 Å)", "Al2": "2 Si at 2.60 Å, 5 Al (2 at 2.75, 2 at 3.04 and 1 at 3.05 Å) and 4 Ho (2 at 3.17, 1 at 3.18 and 1 at 3.21 Å)", "Si": "1 Si at 2.37 Å, 3 Al (2 at 2.60 and 1 at 2.70 Å) and 5 Ho (1 at 2.86, 2 at 2.95 and 2 at 2.98 Å)"}, "lowest_mixture_of_other_formulas": [{"formula": "HoAlSi", "space_group": "Cmcm", "share_of_atoms": 0.857, "formation_energy_eV_per_atom": -0.675, "structure_is_from": "the Materials Project"}, {"formula": "Al", "share_of_atoms": 0.143}], "energy_above_that_mixture_meV_per_atom": -7}, "measured": ["Measured at an unlisted temperature: a = 10.085 Å, b = 4.013 Å, c = 6.560 Å and β = 100.81° (Bobev et al., Journal of Solid State Chemistry 178, 2091, 2005; COD 1535323). The relaxed volume is 0.3% larger. In the measured cell, the relaxed fractional coordinates put every atom within 0.02 Å of its measured place.", "Measured: band gap 0 eV (metallic, no gap).", "Measured: volume 18.62 Å³/atom (diffraction)."], "structure": {"cell": {"a": 10.084, "b": 4.02, "c": 6.566, "beta": 100.8}, "sites": [["Ho", "4i", 0.3802, 0, 0.6774], ["Al", "2a", 0, 0, 0], ["Al", "4i", 0.3062, 0, 0.1319], ["Si", "4i", 0.0928, 0, 0.6405]], "relaxed_in": "r²SCAN", "before_relaxation": {"source": "a measured one from the Crystallography Open Database", "space_group": "C2/m", "cell": {"a": 10.085, "b": 4.013, "c": 6.56, "beta": 100.81}, "sites": [["Ho", "4i", 0.3805, 0, 0.6774], ["Al", "2a", 0, 0, 0], ["Al", "4i", 0.3058, 0, 0.1345], ["Si", "4i", 0.0933, 0, 0.6391]]}}, "notes_on_the_results": {"notes": ["The relaxed crystal is itself among the listed phases, one from the Materials Project, and the Materials Project or the COD lists a sample in its space group.", "No moments survive from a start with parallel spins."]}, "run_times": {"relaxation_and_ground_state": ["The learned potential PET-OMat, first guess at the structure, which DFT may not use (7 atoms): 9 s on 4 vCPUs (AMD EPYC).", "Our DFT code, r²SCAN single point, 3 runs (7 atoms): from 8 s (72 k-points, spin-polarised) to 11 s (288 k-points, spin-polarised, light settings) on 4 vCPUs (AMD EPYC), summing to 27 s.", "Our DFT code, r²SCAN single point (7 atoms, 750 k-points): 8 s on 16 vCPUs (AMD EPYC).", "Our DFT code, r²SCAN relaxation (7 atoms, 300 k-points, 6 steps): 10 s on 16 vCPUs (AMD EPYC).", "Our DFT code, r²SCAN single point with band energies (7 atoms, 360 k-points, bands at 432 k-points): 10 s on 16 vCPUs (AMD EPYC).", "Together these used 9.9 vCPU-minutes."]}}